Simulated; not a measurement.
{"formula": "Zr2VPtN", "space_group": "P4/mmm", "property": "plasma frequency and Fermi velocity", "method": {"name": "r²SCAN", "program": "The DFT code and BoltzTraP2 26.3.1", "known_error": "In our tests on 28 metals, its plasma frequencies missed the measured ones by 13% in the median and were mostly too high, most of all in the magnets Fe and FeSn, at 1.7 and 2.6 times the measured."}, "notes": ["BoltzTraP2 interpolated the bands from 15300 irreducible k-points. The sums over the Fermi surface are at 300 K, without spin–orbit coupling. The plasma frequency is Drude's, unscreened. All electrons are taken to have one mean free path λ, which isn't calculated. Correlations that make electrons heavier are left out.", "These are the figures of the magnetic order that is given, and can change much with that order.", "The remaining notes are on the crystal's structure and ground state.", "r²SCAN can give a metal moments that are too large, or that the real one lacks, and can choose the wrong order."], "caution": "The crystal's structure or ground state is in some doubt; see the notes after the results.", "values": {"plasma_frequency_eV": 2.92, "rms_fermi_velocity_1e5_m_per_s": 5.94, "resistivity_times_mean_free_path_1e-16_ohm_m2": 37.2, "lowest_plasma_frequency_eV": 1.16, "highest_plasma_frequency_eV": 3.48, "resistivity_times_mean_free_path_along_best_axis_1e-16_ohm_m2": 26.8, "resistivity_times_mean_free_path_along_worst_axis_1e-16_ohm_m2": 168}, "structure": {"cell": {"a": 4.445, "c": 3.95}, "sites": [["Zr", "2e", 0, 0.5, 0.5], ["V", "1a", 0, 0, 0], ["Pt", "1c", 0.5, 0.5, 0], ["N", "1b", 0, 0, 0.5]], "relaxed_in": "r²SCAN", "starting_structure": "a calculated one from the Alexandria database"}, "ground_state": {"method": "r²SCAN", "program": "dft", "energy_above_hull_meV_per_atom": 40, "magnetic_order": "antiferromagnetic"}, "notes_on_the_results": {"notes": ["The plasma frequency is 3.48 eV in the ab plane and 1.16 along c, with a root mean square of 2.92. On their own k-mesh, these sums have 0.14 states per eV and atom at the Fermi level.", "The resistivity times λ is 26.8 × 10⁻¹⁶ Ω m² in the ab plane and 168 along c, with a harmonic mean of 37.2.", "The remaining notes are on the crystal's structure and ground state.", "The ground state's bands, in r²SCAN, touch or overlap only slightly, and that functional can close a real gap."]}, "run_times": {"this_property": ["r²SCAN single point with band energies, 42 runs (10 atoms, 576 k-points, spin-polarised): from 18 s (bands at 408 k-points) to 1.8 min (bands at 765 k-points) on 16 vCPUs, summing to 32 min.", "BoltzTraP2, band interpolation and Boltzmann transport, 5 runs (10 atoms, 14 bands): from 6 s (60 irreducible k-points) to 53 s (2,040 irreducible k-points) on 4 vCPUs (AMD EPYC), summing to 96 s.", "BoltzTraP2, band interpolation and Boltzmann transport, 2 runs (10 atoms, 14 bands): 3.7 min (5,544 irreducible k-points) and 33 min (15,300 irreducible k-points) on 32 vCPUs (AMD EPYC).", "Together these used 28 vCPU-hours."]}}